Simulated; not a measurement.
{"material": "LaGa₂ on AlGaAs₂(001)", "family": "metallic compounds on III–V and II–VI semiconductors", "design": {"semiconductor": "AlGaAs2", "face": "(001)", "contact": "LaGa2"}, "name": "LaGa₂ on AlGaAs₂(001)", "semiconductor": "AlGaAs2", "semiconductor_face": "(001)", "contact": "LaGa2", "contact_structure": "relaxed from COD 8101139", "contact_space_group": "P6/mmm", "spin": "none, so any magnetic order is left out", "terminating_element": null, "segregated_element": null, "method": "Periodic cells of alternating semiconductor and contact, each with two interfaces and its own orientation of the contact, which takes the strain. The learned potential PET-MAD chose each cell's endings and arrangement. Our DFT code then relaxed all but the semiconductor's middle in r²SCAN (PAW, 480 eV). A barrier joins r²SCAN's Fermi level to the bulk's HSE06 band edges through the electrostatic potential in that middle, with spin–orbit coupling in the valence edge. It and the interface energy are means of the cell's two interfaces. The interface energy is against the bulk semiconductor and the strained contact, whose strain energy is the learned potential's, at the chemical potentials given, which are in the middle of any range that is left free, and against the pure element for any added atoms. That with no reservoir has each cell at the potentials that favour it least, of those that the two crystals allow with the difference between the two mixed elements held as given. A relaxation has settled once its forces are under 0.12 eV/Å and the next step promises under 0.03 eV, or once they are under 0.35 eV/Å and two steps have gained under 0.03 eV.", "check_against_measurements": {"summary": "This method failed its comparison with measurements on such contacts. Against 47 published barriers of cleanly laid contacts on III–V crystals, nearly all pure metals and two on an antimony-covered face, it was 0.30 eV off (root mean square), and 0.19 eV too low on average. The difference between two contacts on one crystal was 0.22 eV off, which is worse than the 0.17 eV of predicting none, though the difference between two semiconductors under one metal did beat that. These compounds, the ordered alloys and interface energies are unchecked. So these values are this method's, and aren't known to be a real contact's.", "properties": {}}, "notes": ["arsenic's chemical potential is against its layers as r²SCAN relaxed them, which lie much further apart than in grey arsenic", "every interface is clean and at 0 K; the search lets the outer 3 to 4 Å of each crystal mix, which for a reactive metal can take up most or all of the contact, as that may be only 11 Å thick", "the search is short and can miss the lowest arrangement, and the barriers have no image lowering or band bending", "the k-mesh is shifted to leave out the zone's centre, so states at a band's very edge aren't sampled; a negative barrier means that the Fermi level lies in the band, and its size is rough", "VASP supplied the band edges' small steps from the k-mesh to the true extrema, and the spin–orbit shift", "the two mixed elements' chemical potentials differ as the energies of formation of AlAs and GaAs do, or as nearly as the contact allows", "AlGaAs₂ is an ordered crystal, which stands for the alloy with equal parts", "a parent compound's calculated gap is 0.2 to 0.4 eV too narrow, so this crystal's is probably narrower than the real alloy's"], "caution": "Some of these results are doubtful; see the notes after them.", "electron_barrier_eV": 0.63, "hole_barrier_eV": 1.11, "hse06_band_gap_eV": 1.74, "interface_energy_J_per_m2": 0.37, "interface_energy_with_no_reservoir_J_per_m2": 0.89, "values_are": "means over the cells", "cells_without_a_result": 0, "barrier_standard_error_eV": 0.1, "barrier_standard_error_is": "from the 0.14 eV by which such a contact's cells usually scatter", "chemical_potentials_against_the_elements_eV": {"Al": -0.79, "Ga": -0.45, "As": -0.45, "La": -1.57}, "cells": [{"contact_face": "(10-10)", "contact_strains_percent": [4.5, -0.0], "area_angstrom2": 80.6, "formula": "Al20As46Ga46La17", "electron_barrier_eV": 0.73, "hole_barrier_eV": 1.01, "interface_energy_J_per_m2": 0.3, "rough_electron_barriers_at_the_semiconductors_upper_and_lower_faces_from_the_field_in_its_middle_eV": [0.64, 0.81], "k_mesh": [4, 4, 1], "largest_force_eV_per_angstrom": 0.052, "relaxation_settled": true, "thickest_mixed_layer_angstrom": 2.4, "contact_atoms": 43, "contact_atoms_over_3.6_angstrom_from_the_semiconductors": 26, "structure_from_the_learned_potential": {"lattice_angstrom": [[4.015, 8.029, 0.0], [-8.029, 4.015, 0.0], [-0.936, 3.597, 38.156]], "species": ["Ga", "Ga", "Ga", "Ga", "La", "La", "La", "La", "As", "As", "Ga", "Ga", "As", "As", "As", "As", "As", "Al", "Al", "Al", "Al", "Al", "As", "As", "As", "As", "As", "Ga", "Ga", "Ga", "Ga", "Ga", "As", "As", "As", "As", "As", "Al", "Al", "Al", "Al", "Al", "As", "As", "As", "As", "As", "Ga", "Ga", "Ga", "Ga", "Ga", "As", "As", "As", "As", "As", "Al", "Al", "Al", "Al", "Al", "As", "As", "As", "As", "As", "Ga", "Ga", "Ga", "Ga", "Ga", "As", "As", "As", "As", "As", "Al", "Al", "Al", "Al", "Al", "As", "As", "As", "As", "As", "La", "Ga", "Ga", "Ga", "Ga", "Ga", "As", "As", "As", "As", "La", "La", "La", "La", "Ga", "Ga", "Ga", "Ga", "Ga", "Ga", "Ga", "Ga", "La", "La", "La", "La", "Ga", "Ga", "Ga", "Ga", "Ga", "Ga", "Ga", "Ga", "La", "La", "La", "La", "Ga", "Ga", "Ga", "Ga"], "cartesian_positions_angstrom": [[0.793, 3.354, -15.469], [2.569, 7.305, -15.442], [-1.155, 9.067, -15.187], [-3.403, 5.044, -15.027], [-6.28, 4.102, -14.176], [-1.899, 2.147, -13.93], [-4.156, 7.991, -13.829], [0.076, 6.009, -13.49], [3.195, 6.9, -13.148], [0.962, 2.842, -13.112], [-0.49, 9.204, -12.752], [-3.906, 3.852, -12.338], [1.683, 8.027, -11.533], [-2.21, 8.031, -11.463], [-1.71, 4.117, -11.374], [-5.792, 7.989, -11.332], [-6.07, 4.086, -11.217], [-1.921, 2.076, -9.993], [-2.026, 10.022, -9.966], [1.882, 6.04, -9.959], [-2.0, 6.087, -9.931], [-5.988, 6.043, -9.821], [0.034, 10.016, -8.596], [-4.072, 10.035, -8.583], [-0.001, 1.99, -8.491], [-0.037, 6.042, -8.475], [-3.972, 6.046, -8.477], [-4.0, 3.991, -7.117], [-4.025, 12.015, -7.093], [0.025, 8.067, -7.084], [-4.019, 8.058, -7.085], [-0.015, 4.009, -7.071], [-6.016, 4.001, -5.69], [2.004, 4.016, -5.665], [2.016, 8.029, -5.657], [-2.017, 4.008, -5.663], [-1.999, 8.048, -5.675], [-2.007, 10.037, -4.256], [-6.022, 6.022, -4.256], [2.007, 6.022, -4.256], [-2.007, 2.007, -4.256], [-2.007, 6.022, -4.256], [0.0, 10.037, -2.844], [-4.015, 6.022, -2.844], [-4.015, 10.037, -2.844], [0.0, 2.007, -2.844], [0.0, 6.022, -2.844], [-4.015, 4.015, -1.422], [-4.015, 8.029, -1.422], [0.0, 0.0, -1.422], [0.0, 4.015, -1.422], [0.0, 8.029, -1.422], [-6.022, 4.015, 0.0], [2.007, 4.015, 0.0], [2.007, 8.029, 0.0], [-2.007, 4.015, 0.0], [-2.007, 8.029, 0.0], [-2.007, 10.037, 1.411], [-6.022, 6.022, 1.411], [2.007, 6.022, 1.411], [-2.007, 2.007, 1.411], [-2.007, 6.022, 1.411], [0.0, 10.037, 2.822], [-4.015, 6.022, 2.822], [-4.015, 10.037, 2.822], [0.0, 2.007, 2.822], [0.0, 6.022, 2.822], [-4.015, 4.015, 4.245], [-4.015, 8.029, 4.245], [0.0, 0.0, 4.245], [0.0, 4.015, 4.245], [0.0, 8.029, 4.245], [-6.042, 4.015, 5.687], [1.996, 3.952, 5.679], [2.039, 8.056, 5.704], [-2.007, 4.041, 5.696], [-2.005, 8.014, 5.637], [2.042, 5.976, 7.01], [-1.972, 10.0, 7.037], [-2.067, 6.067, 7.092], [-1.92, 2.066, 7.114], [-6.061, 5.98, 7.155], [-0.037, 6.119, 8.475], [0.03, 10.001, 8.481], [-4.058, 6.066, 8.547], [-3.943, 9.91, 8.561], [0.045, 2.026, 8.769], [2.124, 7.904, 9.659], [-1.191, 8.148, 9.928], [-4.106, 4.019, 9.939], [-6.607, 3.735, 9.986], [-4.947, 7.972, 9.956], [0.484, 4.24, 9.987], [-1.167, 4.676, 11.941], [-3.626, 10.778, 12.049], [0.737, 8.789, 12.095], [-5.078, 6.558, 12.137], [-2.165, 7.712, 12.887], [-4.066, 3.715, 12.96], [-0.15, 1.723, 12.982], [1.812, 5.571, 13.052], [-2.905, 10.681, 14.402], [-0.873, 4.538, 14.409], [1.16, 8.522, 14.484], [-5.011, 6.715, 14.54], [-0.341, 6.788, 15.53], [-2.281, 2.751, 15.537], [-6.389, 4.838, 15.559], [-4.306, 8.89, 15.585], [0.919, 3.697, 16.844], [-3.086, 5.681, 16.794], [2.935, 7.71, 16.874], [-1.101, 9.7, 16.791], [0.044, 6.639, 17.991], [-3.956, 8.645, 18.041], [-1.95, 2.616, 18.007], [-5.996, 4.608, 18.023], [-1.221, 4.777, 19.185], [-5.201, 6.739, 19.254], [0.764, 8.781, 19.204], [-3.221, 10.746, 19.376], [-0.024, 1.684, 20.476], [-4.133, 3.684, 20.413], [1.946, 5.687, 20.455], [-2.135, 7.712, 20.471], [-0.954, 4.702, 21.61], [-4.913, 6.566, 21.736], [1.272, 8.66, 21.622], [-2.814, 10.461, 21.945]]}, "structure_relaxed_in_r2scan": {"lattice_angstrom": [[4.015, 8.029, 0.0], [-8.029, 4.015, 0.0], [-0.924, 3.628, 38.182]], "species": ["Ga", "Ga", "Ga", "Ga", "La", "La", "La", "La", "As", "As", "Ga", "Ga", "As", "As", "As", "As", "As", "Al", "Al", "Al", "Al", "Al", "As", "As", "As", "As", "As", "Ga", "Ga", "Ga", "Ga", "Ga", "As", "As", "As", "As", "As", "Al", "Al", "Al", "Al", "Al", "As", "As", "As", "As", "As", "Ga", "Ga", "Ga", "Ga", "Ga", "As", "As", "As", "As", "As", "Al", "Al", "Al", "Al", "Al", "As", "As", "As", "As", "As", "Ga", "Ga", "Ga", "Ga", "Ga", "As", "As", "As", "As", "As", "Al", "Al", "Al", "Al", "Al", "As", "As", "As", "As", "As", "La", "Ga", "Ga", "Ga", "Ga", "Ga", "As", "As", "As", "As", "La", "La", "La", "La", "Ga", "Ga", "Ga", "Ga", "Ga", "Ga", "Ga", "Ga", "La", "La", "La", "La", "Ga", "Ga", "Ga", "Ga", "Ga", "Ga", "Ga", "Ga", "La", "La", "La", "La", "Ga", "Ga", "Ga", "Ga"], "cartesian_positions_angstrom": [[0.733, 3.296, -15.43], [2.666, 7.207, -15.403], [-1.198, 9.061, -15.212], [-3.364, 5.021, -15.018], [-6.295, 4.06, -14.16], [-1.889, 2.054, -13.877], [-4.184, 8.045, -13.824], [0.014, 5.977, -13.542], [3.179, 6.938, -13.062], [1.025, 2.81, -13.072], [-0.573, 9.242, -12.79], [-3.849, 3.947, -12.372], [1.596, 8.009, -11.473], [-2.223, 8.029, -11.439], [-1.664, 4.104, -11.36], [-5.774, 7.982, -11.284], [-6.012, 4.072, -11.204], [-1.927, 2.067, -9.986], [-2.02, 10.012, -9.958], [1.868, 6.032, -9.937], [-2.0, 6.075, -9.93], [-5.981, 6.025, -9.812], [0.033, 10.015, -8.576], [-4.07, 10.038, -8.569], [0.0, 1.988, -8.481], [-0.046, 6.037, -8.454], [-3.967, 6.043, -8.459], [-4.0, 3.991, -7.114], [-4.025, 12.017, -7.091], [0.022, 8.061, -7.081], [-4.015, 8.059, -7.084], [-0.02, 4.003, -7.071], [-6.015, 4.004, -5.685], [2.003, 4.016, -5.667], [2.014, 8.028, -5.655], [-2.019, 4.009, -5.657], [-2.0, 8.048, -5.67], [-2.007, 10.037, -4.256], [-6.022, 6.022, -4.256], [2.007, 6.022, -4.256], [-2.007, 2.007, -4.256], [-2.007, 6.022, -4.256], [0.0, 10.037, -2.844], [-4.015, 6.022, -2.844], [-4.015, 10.037, -2.844], [0.0, 2.007, -2.844], [0.0, 6.022, -2.844], [-4.015, 4.015, -1.422], [-4.015, 8.029, -1.422], [0.0, 0.0, -1.422], [0.0, 4.015, -1.422], [0.0, 8.029, -1.422], [-6.022, 4.015, 0.0], [2.007, 4.015, 0.0], [2.007, 8.029, 0.0], [-2.007, 4.015, 0.0], [-2.007, 8.029, 0.0], [-2.007, 10.037, 1.411], [-6.022, 6.022, 1.411], [2.007, 6.022, 1.411], [-2.007, 2.007, 1.411], [-2.007, 6.022, 1.411], [0.0, 10.037, 2.822], [-4.015, 6.022, 2.822], [-4.015, 10.037, 2.822], [0.0, 2.007, 2.822], [0.0, 6.022, 2.822], [-4.015, 4.015, 4.245], [-4.015, 8.029, 4.245], [0.0, 0.0, 4.245], [0.0, 4.015, 4.245], [0.0, 8.029, 4.245], [-6.038, 4.0, 5.681], [1.99, 3.952, 5.662], [2.036, 8.064, 5.677], [-2.005, 4.057, 5.688], [-2.007, 8.019, 5.628], [2.032, 5.986, 6.986], [-1.952, 9.989, 7.047], [-2.041, 6.079, 7.105], [-1.94, 2.073, 7.099], [-6.053, 5.977, 7.141], [-0.006, 6.162, 8.494], [0.042, 9.974, 8.487], [-4.051, 6.043, 8.519], [-3.971, 9.905, 8.495], [0.042, 2.059, 8.727], [2.184, 7.911, 9.709], [-1.153, 8.154, 9.978], [-4.049, 4.013, 9.972], [-6.543, 3.737, 9.896], [-4.927, 7.95, 9.914], [0.497, 4.25, 9.978], [-1.108, 4.68, 11.971], [-3.586, 10.827, 12.013], [0.746, 8.752, 12.101], [-5.06, 6.591, 12.125], [-2.12, 7.689, 12.956], [-4.045, 3.691, 13.009], [-0.078, 1.734, 13.038], [1.845, 5.592, 13.053], [-2.85, 10.65, 14.388], [-0.918, 4.598, 14.445], [1.15, 8.541, 14.495], [-4.994, 6.708, 14.548], [-0.24, 6.761, 15.585], [-2.136, 2.692, 15.568], [-6.289, 4.797, 15.586], [-4.205, 8.83, 15.587], [0.909, 3.692, 16.884], [-3.089, 5.709, 16.847], [2.947, 7.698, 16.887], [-1.1, 9.725, 16.824], [-0.038, 6.689, 18.049], [-4.05, 8.696, 18.061], [-2.071, 2.693, 18.045], [-6.096, 4.681, 18.066], [-1.086, 4.727, 19.241], [-5.113, 6.707, 19.286], [0.891, 8.731, 19.231], [-3.1, 10.699, 19.361], [-0.04, 1.674, 20.545], [-4.105, 3.7, 20.468], [1.981, 5.658, 20.495], [-2.118, 7.707, 20.484], [-1.058, 4.748, 21.681], [-4.961, 6.613, 21.771], [1.044, 8.726, 21.666], [-2.931, 10.528, 21.913]]}}, {"contact_face": "(10-11)", "contact_strains_percent": [3.3, -6.6], "area_angstrom2": 96.7, "formula": "Al24As55Ga56La18", "electron_barrier_eV": 0.53, "hole_barrier_eV": 1.2, "interface_energy_J_per_m2": 0.44, "k_mesh": [4, 2, 1], "largest_force_eV_per_angstrom": 0.064, "relaxation_settled": true, "thickest_mixed_layer_angstrom": 1.9, "contact_atoms": 50, "contact_atoms_over_3.6_angstrom_from_the_semiconductors": 33, "structure_from_the_learned_potential": {"lattice_angstrom": [[8.029, 0.0, 0.0], [0.0, 12.044, 0.0], [-3.918, 4.565, 36.977]], "species": ["Ga", "Ga", "Ga", "Ga", "Ga", "Ga", "Ga", "Ga", "La", "La", "La", "La", "La", "Ga", "Ga", "Ga", "Ga", "As", "As", "As", "As", "As", "As", "Al", "Al", "Al", "Al", "Al", "Al", "As", "As", "As", "As", "As", "As", "Ga", "Ga", "Ga", "Ga", "Ga", "Ga", "As", "As", "As", "As", "As", "As", "Al", "Al", "Al", "Al", "Al", "Al", "As", "As", "As", "As", "As", "As", "Ga", "Ga", "Ga", "Ga", "Ga", "Ga", "As", "As", "As", "As", "As", "As", "Al", "Al", "Al", "Al", "Al", "Al", "As", "As", "As", "As", "As", "As", "Ga", "Ga", "Ga", "Ga", "Ga", "Ga", "As", "As", "As", "As", "As", "As", "Al", "Al", "Al", "Al", "Al", "Al", "As", "As", "As", "As", "As", "As", "Ga", "Ga", "Ga", "Ga", "Ga", "Ga", "As", "As", "As", "As", "As", "As", "La", "La", "La", "La", "La", "Ga", "Ga", "As", "Ga", "Ga", "Ga", "Ga", "Ga", "Ga", "La", "La", "La", "La", "Ga", "Ga", "Ga", "Ga", "Ga", "Ga", "Ga", "Ga", "La", "La", "La", "La", "Ga", "Ga", "Ga", "Ga"], "cartesian_positions_angstrom": [[1.968, 2.195, -15.318], [3.856, 11.314, -15.746], [0.177, 11.355, -15.742], [7.402, 3.784, -15.068], [4.7, 3.774, -15.037], [6.024, 1.469, -15.187], [0.546, 8.518, -15.194], [3.47, 8.525, -15.186], [6.029, 6.542, -14.717], [2.034, 5.371, -14.852], [6.038, 10.328, -13.786], [3.965, 1.71, -12.804], [0.036, 1.722, -12.787], [7.899, 4.891, -12.719], [3.872, 7.559, -12.784], [4.167, 4.885, -12.7], [0.157, 7.56, -12.786], [2.013, 4.036, -11.503], [1.998, 12.005, -11.478], [6.027, 8.045, -11.479], [6.011, 0.019, -11.386], [6.034, 4.019, -11.293], [2.013, 8.02, -11.287], [2.008, 10.129, -9.962], [2.009, 1.857, -9.94], [2.011, 5.996, -9.901], [6.023, 10.094, -9.965], [6.027, 6.07, -9.893], [6.022, 1.91, -9.844], [4.016, 10.027, -8.555], [0.0, 10.026, -8.555], [4.016, 6.029, -8.514], [0.007, 6.031, -8.513], [3.991, 2.032, -8.514], [0.026, 2.031, -8.516], [0.003, 12.02, -7.101], [4.015, 12.02, -7.1], [4.01, 8.051, -7.088], [0.009, 8.051, -7.087], [4.02, 4.038, -7.073], [8.026, 4.038, -7.075], [6.024, 0.002, -5.686], [6.024, 4.01, -5.668], [6.024, 8.031, -5.68], [2.009, -0.002, -5.683], [2.008, 4.016, -5.672], [2.01, 8.033, -5.672], [6.022, 10.037, -4.256], [6.022, 2.007, -4.256], [6.022, 6.022, -4.256], [2.007, 10.037, -4.256], [2.007, 2.007, -4.256], [2.007, 6.022, -4.256], [0.0, 10.037, -2.844], [0.0, 2.007, -2.844], [0.0, 6.022, -2.844], [4.015, 10.037, -2.844], [4.015, 2.007, -2.844], [4.015, 6.022, -2.844], [0.0, 0.0, -1.422], [8.029, 4.015, -1.422], [8.029, 8.029, -1.422], [4.015, 12.044, -1.422], [4.015, 4.015, -1.422], [4.015, 8.029, -1.422], [6.022, 0.0, 0.0], [6.022, 4.015, 0.0], [6.022, 8.029, 0.0], [2.007, 0.0, 0.0], [2.007, 4.015, 0.0], [2.007, 8.029, 0.0], [6.022, 10.037, 1.411], [6.022, 2.007, 1.411], [6.022, 6.022, 1.411], [2.007, 10.037, 1.411], [2.007, 2.007, 1.411], [2.007, 6.022, 1.411], [0.0, 10.037, 2.822], [0.0, 2.007, 2.822], [0.0, 6.022, 2.822], [4.015, 10.037, 2.822], [4.015, 2.007, 2.822], [4.015, 6.022, 2.822], [0.0, 0.0, 4.245], [8.029, 4.015, 4.245], [8.029, 8.029, 4.245], [4.015, 12.044, 4.245], [4.015, 4.015, 4.245], [4.015, 8.029, 4.245], [6.013, 0.008, 5.687], [6.021, 3.988, 5.668], [6.022, 8.036, 5.705], [2.017, 0.009, 5.668], [2.01, 3.984, 5.659], [2.008, 8.037, 5.697], [1.999, 5.981, 7.039], [6.023, 5.984, 7.058], [2.039, 1.997, 7.089], [2.027, 10.076, 7.083], [5.99, 2.006, 7.107], [6.001, 10.066, 7.105], [4.0, 5.903, 8.444], [8.033, 5.921, 8.445], [0.01, 2.017, 8.492], [0.012, 10.137, 8.502], [4.001, 10.048, 8.563], [4.003, 2.074, 8.588], [0.046, 8.002, 9.688], [3.956, 7.876, 9.792], [4.027, 0.065, 9.967], [0.018, 0.11, 9.98], [0.017, 3.952, 9.976], [3.961, 4.085, 10.101], [6.065, 7.967, 11.117], [1.941, 7.872, 11.269], [6.071, 4.007, 11.495], [5.989, 0.1, 11.572], [2.094, 0.111, 11.588], [1.905, 4.095, 11.611], [0.052, 9.968, 12.303], [4.061, 9.645, 12.447], [7.783, 6.169, 12.588], [0.035, 2.102, 12.963], [4.045, 2.377, 13.057], [6.013, 11.839, 14.116], [2.166, 11.844, 14.136], [4.32, 5.971, 14.111], [6.212, 9.309, 14.663], [1.995, 9.34, 14.713], [4.11, 7.976, 15.494], [0.11, 7.717, 15.466], [6.096, 1.943, 15.466], [2.079, 1.935, 15.499], [2.182, 5.167, 16.108], [6.136, 5.162, 16.263], [4.13, 11.148, 16.496], [0.074, 11.216, 16.499], [0.075, 2.383, 16.767], [4.098, 2.312, 16.801], [2.053, 8.5, 17.075], [6.17, 8.468, 17.022], [2.101, 10.455, 18.737], [6.136, 10.213, 18.802], [4.134, 4.228, 18.423], [0.109, 4.228, 18.447], [6.119, 1.624, 19.134], [2.108, 1.618, 19.148], [0.095, 7.468, 19.174], [4.116, 7.479, 19.115], [4.153, 11.018, 19.945], [0.065, 11.094, 19.93], [6.131, 5.005, 19.747], [2.122, 4.837, 19.664]]}, "structure_relaxed_in_r2scan": {"lattice_angstrom": [[8.029, 0.0, 0.0], [0.0, 12.044, 0.0], [-3.887, 4.338, 37.144]], "species": ["Ga", "Ga", "Ga", "Ga", "Ga", "Ga", "Ga", "Ga", "La", "La", "La", "La", "La", "Ga", "Ga", "Ga", "Ga", "As", "As", "As", "As", "As", "As", "Al", "Al", "Al", "Al", "Al", "Al", "As", "As", "As", "As", "As", "As", "Ga", "Ga", "Ga", "Ga", "Ga", "Ga", "As", "As", "As", "As", "As", "As", "Al", "Al", "Al", "Al", "Al", "Al", "As", "As", "As", "As", "As", "As", "Ga", "Ga", "Ga", "Ga", "Ga", "Ga", "As", "As", "As", "As", "As", "As", "Al", "Al", "Al", "Al", "Al", "Al", "As", "As", "As", "As", "As", "As", "Ga", "Ga", "Ga", "Ga", "Ga", "Ga", "As", "As", "As", "As", "As", "As", "Al", "Al", "Al", "Al", "Al", "Al", "As", "As", "As", "As", "As", "As", "Ga", "Ga", "Ga", "Ga", "Ga", "Ga", "As", "As", "As", "As", "As", "As", "La", "La", "La", "La", "La", "Ga", "Ga", "As", "Ga", "Ga", "Ga", "Ga", "Ga", "Ga", "La", "La", "La", "La", "Ga", "Ga", "Ga", "Ga", "Ga", "Ga", "Ga", "Ga", "La", "La", "La", "La", "Ga", "Ga", "Ga", "Ga"], "cartesian_positions_angstrom": [[1.976, 2.401, -15.356], [3.755, 11.408, -15.712], [0.239, 11.498, -15.749], [7.462, 3.746, -15.048], [4.61, 3.738, -15.017], [6.035, 1.576, -15.234], [0.537, 8.546, -15.241], [3.478, 8.563, -15.237], [6.028, 6.509, -14.87], [2.023, 5.498, -14.957], [6.045, 10.422, -13.897], [3.956, 1.577, -12.938], [0.033, 1.618, -12.892], [7.908, 4.833, -12.721], [3.868, 7.494, -12.818], [4.144, 4.821, -12.706], [0.158, 7.497, -12.822], [2.008, 4.028, -11.474], [1.994, 12.002, -11.441], [6.026, 8.03, -11.515], [6.012, -0.011, -11.357], [6.03, 4.016, -11.269], [2.011, 8.013, -11.31], [2.006, 10.1, -9.981], [2.008, 1.881, -9.949], [2.008, 5.997, -9.924], [6.021, 10.051, -9.98], [6.028, 6.077, -9.918], [6.02, 1.917, -9.854], [4.012, 10.012, -8.551], [-0.0, 10.012, -8.551], [4.016, 6.032, -8.512], [0.004, 6.033, -8.508], [3.992, 2.022, -8.503], [0.021, 2.02, -8.505], [0.0, 12.015, -7.113], [4.015, 12.015, -7.112], [4.008, 8.04, -7.093], [0.008, 8.04, -7.091], [4.022, 4.033, -7.087], [8.023, 4.031, -7.087], [6.022, 0.0, -5.682], [6.022, 4.013, -5.664], [6.022, 8.03, -5.675], [2.007, -0.007, -5.682], [2.008, 4.018, -5.673], [2.008, 8.032, -5.665], [6.022, 10.037, -4.256], [6.022, 2.007, -4.256], [6.022, 6.022, -4.256], [2.007, 10.037, -4.256], [2.007, 2.007, -4.256], [2.007, 6.022, -4.256], [0.0, 10.037, -2.844], [0.0, 2.007, -2.844], [0.0, 6.022, -2.844], [4.015, 10.037, -2.844], [4.015, 2.007, -2.844], [4.015, 6.022, -2.844], [0.0, 0.0, -1.422], [8.029, 4.015, -1.422], [8.029, 8.029, -1.422], [4.015, 12.044, -1.422], [4.015, 4.015, -1.422], [4.015, 8.029, -1.422], [6.022, 0.0, 0.0], [6.022, 4.015, 0.0], [6.022, 8.029, 0.0], [2.007, 0.0, 0.0], [2.007, 4.015, 0.0], [2.007, 8.029, 0.0], [6.022, 10.037, 1.411], [6.022, 2.007, 1.411], [6.022, 6.022, 1.411], [2.007, 10.037, 1.411], [2.007, 2.007, 1.411], [2.007, 6.022, 1.411], [0.0, 10.037, 2.822], [0.0, 2.007, 2.822], [0.0, 6.022, 2.822], [4.015, 10.037, 2.822], [4.015, 2.007, 2.822], [4.015, 6.022, 2.822], [0.0, 0.0, 4.245], [8.029, 4.015, 4.245], [8.029, 8.029, 4.245], [4.015, 12.044, 4.245], [4.015, 4.015, 4.245], [4.015, 8.029, 4.245], [6.007, 0.01, 5.68], [6.017, 3.991, 5.659], [6.016, 8.05, 5.696], [2.017, 0.013, 5.651], [2.01, 3.98, 5.646], [2.011, 8.057, 5.686], [2.007, 5.991, 7.022], [6.016, 5.997, 7.056], [2.029, 1.989, 7.098], [2.026, 10.095, 7.104], [5.987, 2.007, 7.121], [5.99, 10.073, 7.135], [3.993, 5.919, 8.447], [8.042, 5.936, 8.398], [0.007, 2.011, 8.492], [0.011, 10.132, 8.504], [3.987, 10.083, 8.59], [3.99, 2.081, 8.587], [0.089, 7.983, 9.685], [3.905, 7.892, 9.803], [4.036, 0.109, 10.027], [0.014, 0.102, 10.005], [0.051, 3.994, 9.939], [3.917, 4.096, 10.109], [6.062, 8.026, 11.043], [1.926, 7.866, 11.313], [6.094, 4.021, 11.376], [6.015, 0.178, 11.605], [2.1, 0.183, 11.61], [1.858, 4.187, 11.583], [0.077, 9.958, 12.349], [4.083, 9.716, 12.453], [7.414, 6.207, 12.816], [0.088, 2.134, 13.006], [4.12, 2.781, 13.307], [6.233, 11.836, 14.145], [2.388, 11.891, 14.148], [4.399, 5.78, 14.199], [6.25, 9.205, 14.676], [2.034, 9.316, 14.746], [4.14, 7.932, 15.498], [0.153, 7.696, 15.633], [6.15, 1.937, 15.554], [2.101, 1.954, 15.578], [2.217, 5.202, 16.3], [6.199, 5.164, 16.467], [4.181, 11.152, 16.562], [0.143, 11.224, 16.545], [0.114, 2.405, 16.866], [4.14, 2.316, 16.883], [2.135, 8.49, 17.128], [6.186, 8.459, 17.079], [2.151, 10.404, 18.831], [6.17, 10.17, 18.88], [4.188, 4.173, 18.577], [0.128, 4.107, 18.666], [6.146, 1.564, 19.16], [2.162, 1.536, 19.207], [0.147, 7.485, 19.317], [4.165, 7.482, 19.262], [4.206, 11.06, 19.965], [0.093, 11.109, 19.938], [6.17, 4.972, 19.898], [2.161, 4.844, 19.735]]}}], "notes_on_the_results": {"notes": ["in all of its cells the two crystals have mixed, so the interface isn't abrupt: the barrier there is that of the mixed layer found, and not of the contact's own crystal and face, and the interface energy includes the heat of that reaction, as far as this thin cell and short search let it go", "the search could add or remove atoms at the chemical potentials given, as if from a reservoir, and the interface energy includes what that gained; had the two crystals been their only source, with pure elements left over or the alloy's proportions shifted, the same cells would give 0.89 J/m², or less if those elements reacted in turn", "along (001) this ordered alloy is a stack of pure planes, and the search tried only three of each face's four endings, so which parent compound's layer meets the contact, and a surplus of up to a plane, may come from that limit or from only a slight preference"]}, "run_times": ["structure search with the learned potential PET-MAD, 2 runs (129 to 153 atoms): 653 to 686 s each on 16 vCPUs (AMD EPYC).", "r²SCAN relaxation in our DFT code, 2 runs (129 to 153 atoms): 186 to 590 s each on 16 vCPUs (AMD EPYC, Intel Xeon).", "r²SCAN single point in our DFT code (129 atoms): 1,863 s on 16 vCPUs (Intel Xeon).", "r²SCAN single point in our DFT code (153 atoms): 130 s on 16 vCPUs (AMD EPYC)."]}